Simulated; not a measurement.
{"series": "Dopants on 3.7% of the C sites of 3C-SiC (1.8×10²¹ cm⁻³)", "what_changes": "the dopant", "about": "These values are gathered from the members' own records, and the series may have further members that aren't given here. A pair of members is compared in the methods that have both. The methods disagree on it if two put it in opposite orders, each by more than any stated margin, and it's otherwise too close to tell if one is within that margin. Signs are counted likewise. A percentage is null where the mean size is within the margin. Agreement between methods doesn't show that they're right.", "quantities": [{"quantity": "free electrons for each dopant, with holes negative", "methods_and_checks": ["Plane-wave PAW calculations in VASP 6.6.1 (our patched build) of ordered supercells with the undoped lattice, on r²SCAN's structures (with rVV10 in a layered host), with no spin–orbit coupling. Our own script unfolds their bands onto the host's."], "members": [{"member": "B", "note": "In HSE06, r²SCAN, TASK and LAK it has a moment. In HSE06, r²SCAN, TASK and LAK its carriers are neither clearly free nor clearly bound. In HSE06, r²SCAN, TASK and LAK a band edge isn't well defined."}, {"member": "N", "HSE06": 1.0, "r²SCAN": 1.0, "TASK": 1.0, "LAK": 1.0}, {"member": "Al", "note": "In HSE06, r²SCAN, TASK and LAK it has a moment. In HSE06, r²SCAN, TASK and LAK a band edge isn't well defined.", "HSE06": 0.0, "r²SCAN": 0.0, "TASK": 0.0, "LAK": 0.0}, {"member": "P", "HSE06": 1.0, "r²SCAN": 1.0, "TASK": 1.0, "LAK": 1.0}, {"member": "Ga", "note": "In HSE06, r²SCAN, TASK and LAK it has a moment. In HSE06, r²SCAN, TASK and LAK a band edge isn't well defined.", "HSE06": 0.0, "r²SCAN": 0.0, "TASK": 0.0, "LAK": 0.0}, {"member": "Ge", "note": "In HSE06, r²SCAN, TASK and LAK a band edge isn't well defined.", "HSE06": 0.0, "r²SCAN": 0.0, "TASK": 0.0, "LAK": 0.0}, {"member": "As", "HSE06": 1.0, "r²SCAN": 1.0, "TASK": 1.0, "LAK": 1.0}, {"member": "In", "note": "In HSE06, r²SCAN, TASK and LAK it has a moment. In HSE06 its own states pin the Fermi level, so its carriers are a rough estimate, which is very sensitive to its bonds and the k-mesh.", "HSE06": 0.05, "r²SCAN": 0.0, "TASK": 0.0, "LAK": 0.0}, {"member": "Sn", "note": "In HSE06, r²SCAN, TASK and LAK a band edge isn't well defined.", "HSE06": 0.0, "r²SCAN": 0.0, "TASK": 0.0, "LAK": 0.0}, {"member": "Sb", "note": "In HSE06, r²SCAN, TASK and LAK a band edge isn't well defined.", "HSE06": 1.0, "r²SCAN": 1.0, "TASK": 1.0, "LAK": 1.0}, {"member": "Te", "note": "In r²SCAN, TASK and LAK its carriers just fill one of the ordered array's bands, and might be free in a random alloy.", "HSE06": 2.0}, {"member": "Bi", "note": "In HSE06, r²SCAN, TASK and LAK a band edge isn't well defined. In LAK it mixes so much with the band that its mass is rough.", "HSE06": 1.0, "r²SCAN": 1.0, "TASK": 1.0, "LAK": 1.0}], "agreement": {"margin": 0.15, "all methods": {"on_each_member's_sign": {"agree": 5, "disagree": 0, "too_close_to_tell": 5}, "on_each_pair's_order": {"agree": 25, "disagree": 0, "too_close_to_tell": 20}}, "r²SCAN against HSE06": {"on_each_member's_sign": {"agree": 5, "disagree": 0, "too_close_to_tell": 5}, "on_each_pair's_order": {"agree": 25, "disagree": 0, "too_close_to_tell": 20}, "mean_difference": -0.005, "mean_absolute_difference_as_percent_of_the_mean_size": 1.0, "mean_absolute_difference_in_changes_between_members_as_percent_of_their_mean_size": 1.8}, "TASK against HSE06": {"on_each_member's_sign": {"agree": 5, "disagree": 0, "too_close_to_tell": 5}, "on_each_pair's_order": {"agree": 25, "disagree": 0, "too_close_to_tell": 20}, "mean_difference": -0.005, "mean_absolute_difference_as_percent_of_the_mean_size": 1.0, "mean_absolute_difference_in_changes_between_members_as_percent_of_their_mean_size": 1.8}, "LAK against HSE06": {"on_each_member's_sign": {"agree": 5, "disagree": 0, "too_close_to_tell": 5}, "on_each_pair's_order": {"agree": 25, "disagree": 0, "too_close_to_tell": 20}, "mean_difference": -0.005, "mean_absolute_difference_as_percent_of_the_mean_size": 1.0, "mean_absolute_difference_in_changes_between_members_as_percent_of_their_mean_size": 1.8}}}, {"quantity": "the gap between the cell's own filled and empty bands, at the undoped lattice, in eV", "methods_and_checks": ["Plane-wave PAW calculations in VASP 6.6.1 (our patched build) of ordered supercells with the undoped lattice, on r²SCAN's structures (with rVV10 in a layered host), with no spin–orbit coupling. Our own script unfolds their bands onto the host's. It's over the k-points that were run, and counts the dopant's own bands. It's negative where they overlap, and isn't given where the carriers are clearly free or a band is partly filled."], "members": [{"member": "B", "note": "In HSE06, r²SCAN, TASK and LAK it has a moment. In HSE06, r²SCAN, TASK and LAK its carriers are neither clearly free nor clearly bound. In HSE06, r²SCAN, TASK and LAK a band edge isn't well defined."}, {"member": "Al", "note": "In HSE06, r²SCAN, TASK and LAK it has a moment. In HSE06, r²SCAN, TASK and LAK a band edge isn't well defined."}, {"member": "Ga", "note": "In HSE06, r²SCAN, TASK and LAK it has a moment. In HSE06, r²SCAN, TASK and LAK a band edge isn't well defined."}, {"member": "Ge", "note": "In HSE06, r²SCAN, TASK and LAK a band edge isn't well defined.", "HSE06": 1.353, "r²SCAN": 0.895, "TASK": 1.106, "LAK": 1.241}, {"member": "In", "note": "In HSE06, r²SCAN, TASK and LAK it has a moment. In HSE06 its own states pin the Fermi level, so its carriers are a rough estimate, which is very sensitive to its bonds and the k-mesh."}, {"member": "Sn", "note": "In HSE06, r²SCAN, TASK and LAK a band edge isn't well defined.", "HSE06": 0.64, "r²SCAN": 0.214, "TASK": 0.338, "LAK": 0.486}, {"member": "Sb", "note": "In HSE06, r²SCAN, TASK and LAK a band edge isn't well defined."}, {"member": "Te", "note": "In r²SCAN, TASK and LAK its carriers just fill one of the ordered array's bands, and might be free in a random alloy.", "r²SCAN": 0.0, "TASK": 0.0, "LAK": 0.0}, {"member": "Bi", "note": "In HSE06, r²SCAN, TASK and LAK a band edge isn't well defined. In LAK it mixes so much with the band that its mass is rough."}], "agreement": {"margin": 0.01, "all methods": {"on_each_member's_sign": {"agree": 2, "disagree": 0, "too_close_to_tell": 1}, "on_each_pair's_order": {"agree": 3, "disagree": 0}}, "TASK against r²SCAN": {"on_each_member's_sign": {"agree": 2, "disagree": 0, "too_close_to_tell": 1}, "on_each_pair's_order": {"agree": 3, "disagree": 0}, "mean_difference": 0.112, "mean_absolute_difference_as_percent_of_the_mean_size": 30.2, "mean_absolute_difference_in_changes_between_members_as_percent_of_their_mean_size": 23.6}, "LAK against r²SCAN": {"on_each_member's_sign": {"agree": 2, "disagree": 0, "too_close_to_tell": 1}, "on_each_pair's_order": {"agree": 3, "disagree": 0}, "mean_difference": 0.206, "mean_absolute_difference_as_percent_of_the_mean_size": 55.7, "mean_absolute_difference_in_changes_between_members_as_percent_of_their_mean_size": 38.7}, "HSE06 against r²SCAN": {"on_each_member's_sign": {"agree": 2, "disagree": 0}, "on_each_pair's_order": {"agree": 1, "disagree": 0}, "mean_difference": 0.442, "mean_absolute_difference_as_percent_of_the_mean_size": 79.7, "mean_absolute_difference_in_changes_between_members_as_percent_of_their_mean_size": 4.7}}}, {"quantity": "the change in the gap between the host's band edges, at the undoped lattice, in eV", "methods_and_checks": ["Plane-wave PAW calculations in VASP 6.6.1 (our patched build) of ordered supercells with the undoped lattice, on r²SCAN's structures (with rVV10 in a layered host), with no spin–orbit coupling. Our own script unfolds their bands onto the host's. None of these functionals has the carriers' dynamical screening, which narrows a real doped crystal's gap, and only the hybrid has part of their exchange. The gap's narrowing by carriers missed our check: for Si in β-Ga₂O₃ and Zn in GaAs, HSE06 gave only about 12% of that inferred from measurements, and the meta-GGAs about 5%. For 11 isovalent dopants in tetrahedral hosts and In₂O₃, HSE06's change of gap, with the lattice free, always had the measured sign, and a median error of 0.02 eV, or 18% (15 to 34% in the meta-GGAs). It missed our check on the differences between one host's dopants. The array's shape matters. For 147 dopants in two shapes of cell, scaled to one concentration, r²SCAN's change of gap differed by a median of 0.012 eV (28% of it), and for one in ten by over 0.04 eV, or more than its own size. The edges are the host's own, at Γ and at X, and each is the mean of any states that the dopant splits, at one k-point of the cell. Its own states, a split-off one or another valley may lie further into the gap."], "members": [{"member": "B", "note": "In HSE06, r²SCAN, TASK and LAK it has a moment. In HSE06, r²SCAN, TASK and LAK its carriers are neither clearly free nor clearly bound. In HSE06, r²SCAN, TASK and LAK a band edge isn't well defined."}, {"member": "N", "HSE06": -0.059, "r²SCAN": -0.007, "TASK": -0.035, "LAK": -0.048}, {"member": "Al", "note": "In HSE06, r²SCAN, TASK and LAK it has a moment. In HSE06, r²SCAN, TASK and LAK a band edge isn't well defined."}, {"member": "P", "HSE06": -0.206, "r²SCAN": -0.138, "TASK": -0.186, "LAK": -0.2}, {"member": "Ga", "note": "In HSE06, r²SCAN, TASK and LAK it has a moment. In HSE06, r²SCAN, TASK and LAK a band edge isn't well defined."}, {"member": "Ge", "note": "In HSE06, r²SCAN, TASK and LAK a band edge isn't well defined."}, {"member": "As", "HSE06": -0.345, "r²SCAN": -0.261, "TASK": -0.313, "LAK": -0.342}, {"member": "In", "note": "In HSE06, r²SCAN, TASK and LAK it has a moment. In HSE06 its own states pin the Fermi level, so its carriers are a rough estimate, which is very sensitive to its bonds and the k-mesh.", "HSE06": 0.246, "r²SCAN": 0.274, "TASK": 0.246, "LAK": 0.202}, {"member": "Sn", "note": "In HSE06, r²SCAN, TASK and LAK a band edge isn't well defined."}, {"member": "Sb", "note": "In HSE06, r²SCAN, TASK and LAK a band edge isn't well defined."}, {"member": "Te", "note": "In r²SCAN, TASK and LAK its carriers just fill one of the ordered array's bands, and might be free in a random alloy.", "HSE06": -0.661, "r²SCAN": -0.543, "TASK": -0.649, "LAK": -0.715}, {"member": "Bi", "note": "In HSE06, r²SCAN, TASK and LAK a band edge isn't well defined. In LAK it mixes so much with the band that its mass is rough."}], "agreement": {"margin": 0.01, "all methods": {"on_each_member's_sign": {"agree": 4, "disagree": 0, "too_close_to_tell": 1}, "on_each_pair's_order": {"agree": 10, "disagree": 0}}, "r²SCAN against HSE06": {"on_each_member's_sign": {"agree": 4, "disagree": 0, "too_close_to_tell": 1}, "on_each_pair's_order": {"agree": 10, "disagree": 0}, "mean_difference": 0.07, "mean_absolute_difference_as_percent_of_the_mean_size": 23.1, "mean_absolute_difference_in_changes_between_members_as_percent_of_their_mean_size": 10.1}, "TASK against HSE06": {"on_each_member's_sign": {"agree": 5, "disagree": 0}, "on_each_pair's_order": {"agree": 10, "disagree": 0}, "mean_difference": 0.0176, "mean_absolute_difference_as_percent_of_the_mean_size": 5.8, "mean_absolute_difference_in_changes_between_members_as_percent_of_their_mean_size": 3.6}, "LAK against HSE06": {"on_each_member's_sign": {"agree": 5, "disagree": 0}, "on_each_pair's_order": {"agree": 10, "disagree": 0}, "mean_difference": -0.0156, "mean_absolute_difference_as_percent_of_the_mean_size": 7.8, "mean_absolute_difference_in_changes_between_members_as_percent_of_their_mean_size": 8.6}}}, {"quantity": "the change in the gap once the lattice is free, in eV", "methods_and_checks": ["Plane-wave PAW calculations in VASP 6.6.1 (our patched build) of ordered supercells with the undoped lattice, on r²SCAN's structures (with rVV10 in a layered host), with no spin–orbit coupling. Our own script unfolds their bands onto the host's. None of these functionals has the carriers' dynamical screening, which narrows a real doped crystal's gap, and only the hybrid has part of their exchange. The gap's narrowing by carriers missed our check: for Si in β-Ga₂O₃ and Zn in GaAs, HSE06 gave only about 12% of that inferred from measurements, and the meta-GGAs about 5%. For 11 isovalent dopants in tetrahedral hosts and In₂O₃, HSE06's change of gap, with the lattice free, always had the measured sign, and a median error of 0.02 eV, or 18% (15 to 34% in the meta-GGAs). It missed our check on the differences between one host's dopants. The array's shape matters. For 147 dopants in two shapes of cell, scaled to one concentration, r²SCAN's change of gap differed by a median of 0.012 eV (28% of it), and for one in ten by over 0.04 eV, or more than its own size. The edges are the host's own, at Γ and at X, and each is the mean of any states that the dopant splits, at one k-point of the cell. Its own states, a split-off one or another valley may lie further into the gap. To that is added the undoped host's change of gap, in r²SCAN, under the strain that would free the doped cell."], "members": [{"member": "B", "note": "In HSE06, r²SCAN, TASK and LAK it has a moment. In HSE06, r²SCAN, TASK and LAK its carriers are neither clearly free nor clearly bound. In HSE06, r²SCAN, TASK and LAK a band edge isn't well defined."}, {"member": "N", "HSE06": -0.063, "r²SCAN": -0.011, "TASK": -0.039, "LAK": -0.051}, {"member": "Al", "note": "In HSE06, r²SCAN, TASK and LAK it has a moment. In HSE06, r²SCAN, TASK and LAK a band edge isn't well defined."}, {"member": "P", "HSE06": -0.192, "r²SCAN": -0.124, "TASK": -0.172, "LAK": -0.186}, {"member": "Ga", "note": "In HSE06, r²SCAN, TASK and LAK it has a moment. In HSE06, r²SCAN, TASK and LAK a band edge isn't well defined."}, {"member": "Ge", "note": "In HSE06, r²SCAN, TASK and LAK a band edge isn't well defined."}, {"member": "As", "HSE06": -0.328, "r²SCAN": -0.244, "TASK": -0.296, "LAK": -0.324}, {"member": "In", "note": "In HSE06, r²SCAN, TASK and LAK it has a moment. In HSE06 its own states pin the Fermi level, so its carriers are a rough estimate, which is very sensitive to its bonds and the k-mesh.", "HSE06": 0.272, "r²SCAN": 0.301, "TASK": 0.272, "LAK": 0.228}, {"member": "Sn", "note": "In HSE06, r²SCAN, TASK and LAK a band edge isn't well defined."}, {"member": "Sb", "note": "In HSE06, r²SCAN, TASK and LAK a band edge isn't well defined."}, {"member": "Te", "note": "In r²SCAN, TASK and LAK its carriers just fill one of the ordered array's bands, and might be free in a random alloy.", "HSE06": -0.636, "r²SCAN": -0.519, "TASK": -0.624, "LAK": -0.69}, {"member": "Bi", "note": "In HSE06, r²SCAN, TASK and LAK a band edge isn't well defined. In LAK it mixes so much with the band that its mass is rough."}], "agreement": {"margin": 0.01, "all methods": {"on_each_member's_sign": {"agree": 5, "disagree": 0}, "on_each_pair's_order": {"agree": 10, "disagree": 0}}, "r²SCAN against HSE06": {"on_each_member's_sign": {"agree": 5, "disagree": 0}, "on_each_pair's_order": {"agree": 10, "disagree": 0}, "mean_difference": 0.07, "mean_absolute_difference_as_percent_of_the_mean_size": 23.5, "mean_absolute_difference_in_changes_between_members_as_percent_of_their_mean_size": 10.0}, "TASK against HSE06": {"on_each_member's_sign": {"agree": 5, "disagree": 0}, "on_each_pair's_order": {"agree": 10, "disagree": 0}, "mean_difference": 0.0176, "mean_absolute_difference_as_percent_of_the_mean_size": 5.9, "mean_absolute_difference_in_changes_between_members_as_percent_of_their_mean_size": 3.7}, "LAK against HSE06": {"on_each_member's_sign": {"agree": 5, "disagree": 0}, "on_each_pair's_order": {"agree": 10, "disagree": 0}, "mean_difference": -0.0152, "mean_absolute_difference_as_percent_of_the_mean_size": 8.0, "mean_absolute_difference_in_changes_between_members_as_percent_of_their_mean_size": 8.7}}}, {"quantity": "the lattice's mean linear strain over the dopants' density, in Å³", "methods_and_checks": ["r²SCAN in VASP 6.6.1 (our patched build): the stress of an ordered supercell, relaxed at the undoped lattice, over the host's stiffness. Against measured lattices, for 17 dopants in Si, Ge, diamond, GaAs, GaSb and two oxides, the median error in the strain over the dopants' density was 0.25 Å³, or 9%, with every sign right, which passed our check. In those oxides, Nb's in SrTiO₃ was 1% too large, and Sn's in In₂O₃ 37% too small. It has no layered host."], "members": [{"member": "B", "note": "In HSE06, r²SCAN, TASK and LAK it has a moment. In HSE06, r²SCAN, TASK and LAK its carriers are neither clearly free nor clearly bound. In HSE06, r²SCAN, TASK and LAK a band edge isn't well defined.", "r²SCAN": 1.61}, {"member": "N", "r²SCAN": -0.97}, {"member": "Al", "note": "In HSE06, r²SCAN, TASK and LAK it has a moment. In HSE06, r²SCAN, TASK and LAK a band edge isn't well defined.", "r²SCAN": 6.24}, {"member": "P", "r²SCAN": 3.95}, {"member": "Ga", "note": "In HSE06, r²SCAN, TASK and LAK it has a moment. In HSE06, r²SCAN, TASK and LAK a band edge isn't well defined.", "r²SCAN": 5.68}, {"member": "Ge", "note": "In HSE06, r²SCAN, TASK and LAK a band edge isn't well defined.", "r²SCAN": 5.79}, {"member": "As", "r²SCAN": 5.06}, {"member": "In", "note": "In HSE06, r²SCAN, TASK and LAK it has a moment. In HSE06 its own states pin the Fermi level, so its carriers are a rough estimate, which is very sensitive to its bonds and the k-mesh.", "r²SCAN": 7.53}, {"member": "Sn", "note": "In HSE06, r²SCAN, TASK and LAK a band edge isn't well defined.", "r²SCAN": 8.22}, {"member": "Sb", "note": "In HSE06, r²SCAN, TASK and LAK a band edge isn't well defined.", "r²SCAN": 7.73}, {"member": "Te", "note": "In r²SCAN, TASK and LAK its carriers just fill one of the ordered array's bands, and might be free in a random alloy.", "r²SCAN": 7.02}, {"member": "Bi", "note": "In HSE06, r²SCAN, TASK and LAK a band edge isn't well defined. In LAK it mixes so much with the band that its mass is rough.", "r²SCAN": 8.46}]}, {"quantity": "the Fermi level's depth into the conduction band, in eV", "methods_and_checks": ["Plane-wave PAW calculations in VASP 6.6.1 (our patched build) of ordered supercells with the undoped lattice, on r²SCAN's structures (with rVV10 in a layered host), with no spin–orbit coupling. Our own script unfolds their bands onto the host's. The rise of the absorption edge, or of the Fermi level over the valence edge, missed our check: for 10 donors in oxides and GaN, HSE06's was always above the measured one, by a median of 0.24 eV, or 82%, and the meta-GGAs' by 0.23 to 0.29 eV. It had the right order in 39 of the 41 pairs of one lab's samples that differ by over 0.05 eV. Between two shapes of cell, for 120 donors and acceptors in r²SCAN, the dopant's effect on the Fermi level differed by a median of 0.006 eV (2% of its depth), and for one in ten by over 0.04 eV (9%). Its effect on the mass differed by under 4% of the mass for nine in ten."], "members": [{"member": "N", "HSE06": 0.722, "r²SCAN": 0.691, "TASK": 0.745, "LAK": 0.676}, {"member": "P", "HSE06": 0.726, "r²SCAN": 0.692, "TASK": 0.743, "LAK": 0.673}, {"member": "As", "HSE06": 0.712, "r²SCAN": 0.677, "TASK": 0.725, "LAK": 0.653}, {"member": "In", "note": "In HSE06, r²SCAN, TASK and LAK it has a moment. In HSE06 its own states pin the Fermi level, so its carriers are a rough estimate, which is very sensitive to its bonds and the k-mesh.", "HSE06": 0.095}, {"member": "Sb", "note": "In HSE06, r²SCAN, TASK and LAK a band edge isn't well defined.", "HSE06": 0.676, "r²SCAN": 0.639, "TASK": 0.679, "LAK": 0.604}, {"member": "Bi", "note": "In HSE06, r²SCAN, TASK and LAK a band edge isn't well defined. In LAK it mixes so much with the band that its mass is rough.", "HSE06": 0.649, "r²SCAN": 0.611, "TASK": 0.645, "LAK": 0.568}], "agreement": {"margin": 0.03, "all methods": {"on_each_member's_sign": {"agree": 5, "disagree": 0}, "on_each_pair's_order": {"agree": 6, "disagree": 0, "too_close_to_tell": 4}}, "r²SCAN against HSE06": {"on_each_member's_sign": {"agree": 5, "disagree": 0}, "on_each_pair's_order": {"agree": 6, "disagree": 0, "too_close_to_tell": 4}, "mean_difference": -0.035, "mean_absolute_difference_as_percent_of_the_mean_size": 5.0, "mean_absolute_difference_in_changes_between_members_as_percent_of_their_mean_size": 8.5}, "TASK against HSE06": {"on_each_member's_sign": {"agree": 5, "disagree": 0}, "on_each_pair's_order": {"agree": 6, "disagree": 0, "too_close_to_tell": 4}, "mean_difference": 0.0104, "mean_absolute_difference_as_percent_of_the_mean_size": 1.7, "mean_absolute_difference_in_changes_between_members_as_percent_of_their_mean_size": 34.0}, "LAK against HSE06": {"on_each_member's_sign": {"agree": 5, "disagree": 0}, "on_each_pair's_order": {"agree": 6, "disagree": 0, "too_close_to_tell": 4}, "mean_difference": -0.0622, "mean_absolute_difference_as_percent_of_the_mean_size": 8.9, "mean_absolute_difference_in_changes_between_members_as_percent_of_their_mean_size": 44.5}}}, {"quantity": "the electrons' optical mass, in free electron masses", "methods_and_checks": ["Plane-wave PAW calculations in VASP 6.6.1 (our patched build) of ordered supercells with the undoped lattice, on r²SCAN's structures (with rVV10 in a layered host), with no spin–orbit coupling. Our own script unfolds their bands onto the host's. The masses missed our check against measured plasma energies: for 10 pairs of host and dopant, HSE06's median error was 32%, and the meta-GGAs' 19 to 34%. In HSE06, Mo in In₂O₃ got no mass, and counts as a miss. P in Ge was within 1%, Sn in In₂O₃ about 10% too light, C in GaAs 45% too heavy, and Nb in SrTiO₃ 65% too light. Two labs' masses for Al in ZnO themselves differ by a factor of 1.8. Between two shapes of cell, for 120 donors and acceptors in r²SCAN, the dopant's effect on the Fermi level differed by a median of 0.006 eV (2% of its depth), and for one in ten by over 0.04 eV (9%). Its effect on the mass differed by under 4% of the mass for nine in ten."], "members": [{"member": "N", "HSE06": 0.367, "r²SCAN": 0.384, "TASK": 0.358, "LAK": 0.39}, {"member": "P", "HSE06": 0.366, "r²SCAN": 0.384, "TASK": 0.358, "LAK": 0.389}, {"member": "As", "HSE06": 0.362, "r²SCAN": 0.38, "TASK": 0.354, "LAK": 0.384}, {"member": "In", "note": "In HSE06, r²SCAN, TASK and LAK it has a moment. In HSE06 its own states pin the Fermi level, so its carriers are a rough estimate, which is very sensitive to its bonds and the k-mesh."}, {"member": "Sb", "note": "In HSE06, r²SCAN, TASK and LAK a band edge isn't well defined.", "HSE06": 0.364, "r²SCAN": 0.383, "TASK": 0.356, "LAK": 0.386}, {"member": "Bi", "note": "In HSE06, r²SCAN, TASK and LAK a band edge isn't well defined. In LAK it mixes so much with the band that its mass is rough.", "HSE06": 0.354, "r²SCAN": 0.372, "TASK": 0.346, "LAK": 0.373}], "agreement": {"margin": 0.03, "all methods": {"on_each_member's_sign": {"agree": 5, "disagree": 0}, "on_each_pair's_order": {"agree": 0, "disagree": 0, "too_close_to_tell": 10}}, "r²SCAN against HSE06": {"on_each_member's_sign": {"agree": 5, "disagree": 0}, "on_each_pair's_order": {"agree": 0, "disagree": 0, "too_close_to_tell": 10}, "mean_difference": 0.018, "mean_absolute_difference_as_percent_of_the_mean_size": 5.0, "mean_absolute_difference_in_changes_between_members_as_percent_of_their_mean_size": null}, "TASK against HSE06": {"on_each_member's_sign": {"agree": 5, "disagree": 0}, "on_each_pair's_order": {"agree": 0, "disagree": 0, "too_close_to_tell": 10}, "mean_difference": -0.0082, "mean_absolute_difference_as_percent_of_the_mean_size": 2.3, "mean_absolute_difference_in_changes_between_members_as_percent_of_their_mean_size": null}, "LAK against HSE06": {"on_each_member's_sign": {"agree": 5, "disagree": 0}, "on_each_pair's_order": {"agree": 0, "disagree": 0, "too_close_to_tell": 10}, "mean_difference": 0.0218, "mean_absolute_difference_as_percent_of_the_mean_size": 6.0, "mean_absolute_difference_in_changes_between_members_as_percent_of_their_mean_size": null}}}, {"quantity": "the electrons' optical mass over that of the undoped host's rigid bands with as many, less one, in %", "methods_and_checks": ["Plane-wave PAW calculations in VASP 6.6.1 (our patched build) of ordered supercells with the undoped lattice, on r²SCAN's structures (with rVV10 in a layered host), with no spin–orbit coupling. Our own script unfolds their bands onto the host's. Between two shapes of cell, for 120 donors and acceptors in r²SCAN, the dopant's effect on the Fermi level differed by a median of 0.006 eV (2% of its depth), and for one in ten by over 0.04 eV (9%). Its effect on the mass differed by under 4% of the mass for nine in ten."], "members": [{"member": "N", "HSE06": -1.0, "r²SCAN": 1.0, "TASK": 1.0, "LAK": 1.0}, {"member": "P", "HSE06": -1.0, "r²SCAN": 1.0, "TASK": 1.0, "LAK": 0.0}, {"member": "As", "HSE06": -2.0, "r²SCAN": 0.0, "TASK": 0.0, "LAK": -1.0}, {"member": "In", "note": "In HSE06, r²SCAN, TASK and LAK it has a moment. In HSE06 its own states pin the Fermi level, so its carriers are a rough estimate, which is very sensitive to its bonds and the k-mesh."}, {"member": "Sb", "note": "In HSE06, r²SCAN, TASK and LAK a band edge isn't well defined.", "HSE06": -2.0, "r²SCAN": 1.0, "TASK": 0.0, "LAK": 0.0}, {"member": "Bi", "note": "In HSE06, r²SCAN, TASK and LAK a band edge isn't well defined. In LAK it mixes so much with the band that its mass is rough.", "HSE06": -4.0, "r²SCAN": -2.0, "TASK": -3.0, "LAK": -4.0}], "agreement": {"margin": 8.0, "all methods": {"on_each_member's_sign": {"agree": 0, "disagree": 0, "too_close_to_tell": 5}, "on_each_pair's_order": {"agree": 0, "disagree": 0, "too_close_to_tell": 10}}, "r²SCAN against HSE06": {"on_each_member's_sign": {"agree": 0, "disagree": 0, "too_close_to_tell": 5}, "on_each_pair's_order": {"agree": 0, "disagree": 0, "too_close_to_tell": 10}, "mean_difference": 2.2, "mean_absolute_difference_as_percent_of_the_mean_size": null, "mean_absolute_difference_in_changes_between_members_as_percent_of_their_mean_size": null}, "TASK against HSE06": {"on_each_member's_sign": {"agree": 0, "disagree": 0, "too_close_to_tell": 5}, "on_each_pair's_order": {"agree": 0, "disagree": 0, "too_close_to_tell": 10}, "mean_difference": 1.8, "mean_absolute_difference_as_percent_of_the_mean_size": null, "mean_absolute_difference_in_changes_between_members_as_percent_of_their_mean_size": null}, "LAK against HSE06": {"on_each_member's_sign": {"agree": 0, "disagree": 0, "too_close_to_tell": 5}, "on_each_pair's_order": {"agree": 0, "disagree": 0, "too_close_to_tell": 10}, "mean_difference": 1.2, "mean_absolute_difference_as_percent_of_the_mean_size": null, "mean_absolute_difference_in_changes_between_members_as_percent_of_their_mean_size": null}}}, {"quantity": "the scattering potential for electrons, in eV Å³", "methods_and_checks": ["Plane-wave PAW calculations in VASP 6.6.1 (our patched build) of ordered supercells with the undoped lattice, on r²SCAN's structures (with rVV10 in a layered host), with no spin–orbit coupling. Our own script unfolds their bands onto the host's. The array folds host states near the conduction edge onto each other, and the dopant's self-consistent potential mixes them. The scattering potential is the root-mean-square matrix element between those that first become nearly level, about 0.89 eV from the edge and 0.96 Å⁻¹ apart, times the cell's volume. Where a second band is nearly level at the same wavevector, the mean includes the element with it too, which may be zero by symmetry. In the Born approximation the rate of scattering between them goes as its square. It isn't a mobility, and says nothing of scattering between other states. It's left out where the dopant mixes them strongly with further levels. It hasn't been checked against measurements."], "members": [{"member": "N", "HSE06": 31.0, "r²SCAN": 28.0, "TASK": 30.0, "LAK": 31.0}, {"member": "P", "HSE06": 46.0, "r²SCAN": 43.0, "TASK": 47.0, "LAK": 52.0}, {"member": "Ge", "note": "In HSE06, r²SCAN, TASK and LAK a band edge isn't well defined.", "HSE06": 55.0, "r²SCAN": 57.0, "TASK": 63.0, "LAK": 64.0}, {"member": "As", "HSE06": 74.0, "r²SCAN": 71.0, "TASK": 80.0, "LAK": 84.0}, {"member": "In", "note": "In HSE06, r²SCAN, TASK and LAK it has a moment. In HSE06 its own states pin the Fermi level, so its carriers are a rough estimate, which is very sensitive to its bonds and the k-mesh.", "HSE06": 130.0}, {"member": "Sn", "note": "In HSE06, r²SCAN, TASK and LAK a band edge isn't well defined.", "HSE06": 98.0, "r²SCAN": 100.0, "TASK": 120.0, "LAK": 120.0}, {"member": "Sb", "note": "In HSE06, r²SCAN, TASK and LAK a band edge isn't well defined.", "HSE06": 110.0, "r²SCAN": 110.0, "TASK": 130.0, "LAK": 130.0}, {"member": "Te", "note": "In r²SCAN, TASK and LAK its carriers just fill one of the ordered array's bands, and might be free in a random alloy.", "HSE06": 150.0, "r²SCAN": 140.0, "TASK": 160.0, "LAK": 170.0}, {"member": "Bi", "note": "In HSE06, r²SCAN, TASK and LAK a band edge isn't well defined. In LAK it mixes so much with the band that its mass is rough.", "HSE06": 150.0, "r²SCAN": 150.0, "TASK": 170.0, "LAK": 170.0}], "agreement": {"margin": 10.0, "all methods": {"on_each_member's_sign": {"agree": 8, "disagree": 0}, "on_each_pair's_order": {"agree": 25, "disagree": 0, "too_close_to_tell": 3}}, "r²SCAN against HSE06": {"on_each_member's_sign": {"agree": 8, "disagree": 0}, "on_each_pair's_order": {"agree": 25, "disagree": 0, "too_close_to_tell": 3}, "mean_difference": -1.88, "mean_absolute_difference_as_percent_of_the_mean_size": 3.2, "mean_absolute_difference_in_changes_between_members_as_percent_of_their_mean_size": 7.8}, "TASK against HSE06": {"on_each_member's_sign": {"agree": 8, "disagree": 0}, "on_each_pair's_order": {"agree": 25, "disagree": 0, "too_close_to_tell": 3}, "mean_difference": 10.8, "mean_absolute_difference_as_percent_of_the_mean_size": 12.3, "mean_absolute_difference_in_changes_between_members_as_percent_of_their_mean_size": 19.5}, "LAK against HSE06": {"on_each_member's_sign": {"agree": 8, "disagree": 0}, "on_each_pair's_order": {"agree": 25, "disagree": 0, "too_close_to_tell": 3}, "mean_difference": 13.4, "mean_absolute_difference_as_percent_of_the_mean_size": 15.0, "mean_absolute_difference_in_changes_between_members_as_percent_of_their_mean_size": 17.3}}}]}